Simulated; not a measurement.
{"formula": "SrCrO4", "space_group": "I4_1/a", "property": "spin–orbit splittings at the band edges", "method": {"name": "r²SCAN with spin–orbit coupling", "program": "dft", "known_error": "In our tests on 11 semiconductors with no atom heavier than tellurium, r²SCAN's split-off energies were typically 5% under the measured ones (in Carrier and Wei, arXiv:cond-mat/0403409), while its gaps are usually too narrow, and its spin splittings have had only one test against measurement (Sakano et al., arXiv:1205.3005)."}, "notes": ["The bands, and so the gap, were made self-consistent with spin–orbit coupling, with no atom moved.", "The crystal has an inversion, which with time reversal keeps every level twofold, so no band's spins are split.", "Coordinates of k are in the reciprocal axes of the conventional cell.", "The remaining notes are on the crystal's structure and ground state.", "In a chromate or an alkali metal's vanadate, the gap in r²SCAN can be too wide, as four were by 15 to 23% in our tests."], "structure": {"origin_choice": 2, "cell": {"a": 5.189, "c": 12.326}, "sites": [["Sr", "4a", 0, 0.25, 0.125], ["Cr", "4b", 0, 0.25, 0.625], ["O", "16f", 0.1068, 0.01, 0.6994]], "relaxed_in": "r²SCAN", "starting_structure": "a calculated one from the Open Quantum Materials Database"}, "values": {"r²SCAN_gap_without_the_coupling_eV": 2.72, "r²SCAN_gap_with_the_coupling_eV": 2.72, "valence_top_at": "near k = (0.22, 0.09, 0)", "conduction_bottom_at": "Γ", "valence_spin_splitting_meV": 0, "valence_spin_splitting_coefficient_α_eV_Å": 0, "conduction_spin_splitting_meV": 0, "conduction_spin_splitting_coefficient_α_eV_Å": 0}, "measured": ["Measured on SrCrO4 (P21/c): band gap 2.44 eV (powder, UV-visible diffuse reflectance).", "Measured on SrCrO4 (monazite-type, P21/c): band gap 2.45 eV (optical absorption).", "Measured on SrCrO4 (P21/c): optical gap 2.45 eV (taken as an indirect gap, at an unstated temperature, by optical absorption, on a single crystal)."], "ground_state": {"method": "r²SCAN", "program": "dft", "energy_above_hull_meV_per_atom": 14, "magnetic_order": "none"}, "notes_on_the_results": {"notes": ["Without the coupling, neither edge is a threefold level that lies clear of the other bands, so no split-off energy is given.", "The remaining notes are on the crystal's structure and ground state.", "The crystal lies 14 meV per atom above another structure of this formula, a measured one (COD 9014695) in space group P2_1/c."]}, "run_times": {"this_property": ["r²SCAN+SOC single point with band energies (12 atoms, 75 k-points, with a search for the band edges over many further k-points): 41 s on 16 vCPUs (AMD EPYC)."]}}